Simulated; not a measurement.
{"series": "Metals at charge +1 in borophosphosilicate glass with three B and two P to 14 Si", "what_changes": "the metal", "about": "These values are gathered from the members' own records, and the series may have further members that aren't given here. A pair of members is compared in the methods that have both. The methods disagree on it if two put it in opposite orders, each by more than any stated margin, and it's otherwise too close to tell if one is within that margin. Signs are counted likewise. A percentage is null where the mean size is within the margin. Agreement between methods doesn't show that they're right.", "quantities": [{"quantity": "the barrier to moving 10 Å from the lowest site, in eV", "methods_and_checks": ["Plane-wave PAW DFT, at Γ, as means over one to four periodic amorphous cells. The cells were quenched by a learned potential, or built by bond switching with an assumed chemistry and annealed by one, and then relaxed by DFT. r²SCAN found the structures. The other methods are single points at its lowest sites and its one or two highest tops, and may themselves prefer others. DD-PBE0 is PBE0 with 1/ε∞ of exact exchange. The guest is one added atom, and a charge is the whole cell's. The barriers missed their check, as singly charged ions' barriers in SiO₂ and As₂Se₃ were about a quarter too low, and most other films and charges are unchecked. Cells scatter by about 20%, and barriers over 2.8 eV are usually too high, as lower chains are missed."], "members": [{"member": "Li", "PBEsol": 1.4, "DD-PBE0": 1.69}, {"member": "Na", "r²SCAN+rVV10": 1.25, "PBEsol": 1.2, "DD-PBE0": 1.4}, {"member": "Al", "r²SCAN": 4.89, "r²SCAN+rVV10": 4.82, "PBEsol": 4.32, "DD-PBE0": 5.34}, {"member": "K", "note": "Some have doubts on their state or path.", "r²SCAN": 1.99, "r²SCAN+rVV10": 1.97, "DD-PBE0": 2.04}, {"member": "Sc", "note": "Some have doubts on their state or path.", "r²SCAN": 2.81, "r²SCAN+rVV10": 2.8, "PBEsol": 2.55, "HSE06": 2.82, "DD-PBE0": 2.92}, {"member": "Ti", "note": "Some have doubts on their state or path.", "r²SCAN": 3.22, "r²SCAN+rVV10": 3.23, "PBEsol": 3.12, "HSE06": 3.06, "DD-PBE0": 3.01}, {"member": "Cr", "r²SCAN": 1.67, "r²SCAN+rVV10": 1.67, "PBEsol": 1.65, "HSE06": 1.64}, {"member": "Co", "r²SCAN+rVV10": 1.7}, {"member": "Ni", "r²SCAN": 1.69, "r²SCAN+rVV10": 1.65, "PBEsol": 1.55, "HSE06": 1.8, "DD-PBE0": 1.91}, {"member": "Cu", "note": "Some have doubts on their state or path.", "r²SCAN+rVV10": 1.69, "HSE06": 1.76, "DD-PBE0": 1.8}, {"member": "Rb", "note": "Some have doubts on their state or path.", "r²SCAN": 1.93, "r²SCAN+rVV10": 1.91, "PBEsol": 1.76, "HSE06": 2.0, "DD-PBE0": 2.07}, {"member": "Y", "note": "Some have doubts on their state or path.", "r²SCAN": 5.38, "r²SCAN+rVV10": 5.37, "PBEsol": 5.01, "HSE06": 5.43, "DD-PBE0": 5.7}, {"member": "Zr", "note": "Some have doubts on their state or path.", "r²SCAN": 5.29, "r²SCAN+rVV10": 5.24, "PBEsol": 4.67, "HSE06": 5.24, "DD-PBE0": 5.35}, {"member": "Mo", "note": "Some have doubts on their state or path.", "r²SCAN": 2.33, "r²SCAN+rVV10": 2.29, "PBEsol": 2.22, "HSE06": 2.24, "DD-PBE0": 2.02}, {"member": "Ru"}, {"member": "Rh", "DD-PBE0": 1.61}, {"member": "Pd", "PBEsol": 1.39, "HSE06": 1.55, "DD-PBE0": 1.69}, {"member": "Ag", "PBEsol": 1.29, "HSE06": 1.39}, {"member": "In", "r²SCAN+rVV10": 1.83, "PBEsol": 1.6}, {"member": "Sb", "note": "r²SCAN's cells give 1.90 and 3.44.", "r²SCAN": 2.67, "r²SCAN+rVV10": 2.64, "PBEsol": 2.5, "HSE06": 2.75, "DD-PBE0": 2.75}, {"member": "Cs", "r²SCAN": 2.02, "HSE06": 2.08, "DD-PBE0": 2.13}, {"member": "Hf", "note": "Some have doubts on their state or path.", "r²SCAN": 4.75, "r²SCAN+rVV10": 4.74, "PBEsol": 4.48, "HSE06": 4.77, "DD-PBE0": 5.15}, {"member": "Ta", "note": "Some have doubts on their state or path.", "r²SCAN": 5.25, "r²SCAN+rVV10": 5.27, "PBEsol": 5.08, "HSE06": 5.05, "DD-PBE0": 4.98}, {"member": "Au", "note": "Some have doubts on their state or path.", "r²SCAN": 1.84, "r²SCAN+rVV10": 1.82, "PBEsol": 1.8, "HSE06": 1.88, "DD-PBE0": 1.92}, {"member": "Tl", "r²SCAN": 1.91, "PBEsol": 1.73}, {"member": "Bi", "note": "Some have doubts on their state or path.", "r²SCAN": 2.41, "r²SCAN+rVV10": 2.37, "HSE06": 2.47, "DD-PBE0": 2.46}]}]}